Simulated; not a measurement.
{"formula": "ZrTiZn2", "space_group": "P4/mmm", "property": "orbital make-up of the electronic states", "method": {"name": "r²SCAN, with Löwdin's projections of the states", "program": "our DFT code", "known_error": "In our tests on 61 crystals, our DFT code and VASP agreed within 0.05 eV on a centre and 1 point on a share nine times in ten, but another choice of orbitals often changes a share by 10 to 60% of itself, and typically moves a centre by 0.1 eV, or by 0.3 for an early metal's d and 0.7 for a metal's p."}, "notes": ["Our DFT code projects the states on free atoms' orbitals, made orthogonal by Löwdin's method, and our own script averages over energy, so counts and shares are approximate.", "A shell's centre is the mean energy of the middle 80% of its filled states, over all its element's atoms, and its marks are the means around their 10% and 90% points. Its count includes its share of the bonds, so a formally empty shell has one too.", "In our tests against measurement (in arXiv:1505.05245 and arXiv:2007.11150), r²SCAN put the d states of Zn and Cd 1.6 to 3.2 eV too high.", "Energies are from the Fermi level, and states are counted down to −17 eV. A shell may have gaps between its marks, so its centre is a mean and needn't be a level. Weight in a distant band can pull a mark far out, and the centre too.", "Densities of states are of both spins, and are converged to about 5%, except beside narrow peaks and in dips. Those at the Fermi level are averaged over about 0.1 eV, so beside a steep edge they take in its tail.", "The rest of the states lies in shells that aren't named, such as most elements' outer s, or in no orbital, as between the atoms. Most metals' empty p shells aren't projected on, so their neighbours' counts and shares take in part of that weight."], "caution": "The crystal's structure or ground state is in some doubt; see the notes after the results.", "values": {"filled_shells": {"Zr 4d": {"electrons_per_atom": 3.6, "centre_eV": -1.65, "lower_mark_eV": -4.9, "upper_mark_eV": -0.4}, "Ti 3d": {"electrons_per_atom": 3.2, "centre_eV": -1.43, "lower_mark_eV": -4.6, "upper_mark_eV": -0.3}, "Zn 3d": {"electrons_per_atom": 9.9, "centre_eV": -7.3, "lower_mark_eV": -7.5, "upper_mark_eV": -7.1}}, "states_at_the_fermi_level_per_eV_per_atom": 0.18, "mean_states_per_eV_per_atom_in_ranges_from_the_fermi_level": {"−1.5 to 0 eV": 0.8, "−0.3 to 0 eV": 0.43, "0 to 0.3 eV": 0.28, "0 to 1.5 eV": 0.87}, "shares_at_the_fermi_level_percent": {"Ti 3d": 44, "Zr 4d": 40, "Zn 3d": 1, "the rest": 15}, "states_at_the_fermi_level_per_eV_per_atom_of_its_element": {"Zr 4d": 0.3, "Ti 3d": 0.32, "Zn 3d": 0.005}}, "structure": {"cell": {"a": 3.214, "c": 6.481}, "sites": [["Zr", "1a", 0, 0, 0], ["Ti", "1b", 0, 0, 0.5], ["Zn", "2h", 0.5, 0.5, 0.2748]], "relaxed_in": "r²SCAN", "starting_structure": "a calculated one from the Alexandria database"}, "ground_state": {"method": "r²SCAN", "program": "our DFT code", "energy_above_hull_meV_per_atom": 19, "magnetic_order": "none"}, "notes_on_the_results": {"notes": ["Within 1.5 eV of the Fermi level the density of states, per eV and atom and averaged over about 0.1 eV, is highest (1.39) at −0.65 eV. It stays above half of that from −0.93 to −0.28 eV. Within 1.5 eV of the Fermi level it is lowest (0.14) at +0.05 eV.", "The remaining notes are on the crystal's structure and ground state.", "Learned potentials relaxed some other structures of this formula and put them higher, and DFT didn't calculate them, so one may still be lower."]}, "run_times": {"this_property": ["Our DFT code, r²SCAN single point with density of states (4 atoms, 726 k-points, 4,000-point k-mesh for the density of states): 24 s on 4 vCPUs (AMD EPYC)."]}}